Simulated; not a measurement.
{"property": "hyperfine couplings of a paramagnetic defect, as ESR and ENDOR would see them", "host": "crystalline InGaZnO₄, with Ga and Zn ordered in rows", "formula": "InGaZnO4", "defect": "Mn on a site of Ga", "symbol": "Mn_Ga", "charge": 1, "spin_S": "3/2", "method": "Every coupling is calculated by DFT, and not measured, in the plane-wave PAW program VASP 6.6.1 (a patched build), with the tensors as in Szász, Hornos, Marsman and Gali (Phys. Rev. B 88, 075202). Each is under its method's name: the screened hybrid HSE06; DD-PBE0, an unscreened hybrid with a share of 1/ε∞ = 0.247 of exact exchange (with ε∞ from r²SCAN in our DFT code); the meta-GGA r²SCAN; or the GGA PBEsol. With less exact exchange a trapped carrier tends to spread further. The cell has 168 sites, on r²SCAN's lattice from our DFT code, with the Γ point alone, a cutoff of 405 eV and the PAW files Ga_d_GW, In_d, Mn_pv, O and Zn_GW. The starting structure and the spin came from an earlier search over sites, shapes and spins, in r²SCAN and HSE06 in our DFT code. HSE06 relaxed it at that spin, aiming at forces under 0.05 eV/Å. Each method was then made self-consistent at that one structure and spin, from HSE06's orbitals. The contact term includes VASP's perturbative term for the core's polarisation at Mn and O, which VASP finds with a GGA's potential in every method. It leaves out the frozen core's polarisation at Ga, In and Zn. No zero-field splitting is given, since this method can't give one for spins on heavier atoms or on separate anions. The calculation is scalar-relativistic, with no spin–orbit coupling, and so has no g shift and no orbital term. It has no vibrations either. Nuclear spins, moments and abundances are from EasySpin's table, after Stone (IAEA INDC(NDS)-0658 and 0650). For Zn the quadrupole moment is from Stone's later table (INDC(NDS)-0833).", "lab_check": "For transition-metal guests' own nuclei, the method missed its check against 28 measured couplings: HSE06's median error in a coupling's size was 39%, with 8 within 30%. DD-PBE0's was 39%, r²SCAN's 51% and PBEsol's 48%. Even the 16 d³ and d⁵ ions of V to Fe, which have little orbital moment, were all too small in size in HSE06, by 30 to 57%. The 5 d⁷ and d⁸ ions of Co, Ni and Cu, whose orbital term is left out, were all too large, by 15 to 216%. For nuclei other than transition-metal guests' own, the method passed its check against 73 measured couplings of 45 centres: HSE06's median error in a coupling's size was 7%, with 65 within 30%. DD-PBE0's was 7%, r²SCAN's 10% and PBEsol's 19%. HSE06's median error in 16 measured quadrupole couplings' sizes was 8%, and 58 of 71 centres had the point group of their source's model. Signs weren't checked, and many of the measured values were read from abstracts or from others' tables. Another 8 measured centres have no finished calculation.", "known_error": "In tests in HSE06 on a few centres, the largest coupling of the atom with the most spin changed by up to 7% in a cell twice as large (5 centres, in SiC, AlN, Si₃N₄ and HfO₂), by up to 3% with a higher cutoff and finer grids (9 centres), and by under 1% when relaxed further (10). In the first two of those tests, weaker couplings changed by up to 11% and 6%. All of those were at the Γ point. For five more centres in smaller cells of InGaZnO₄, In₂O₃ and ZnO, three of them at a mean-value point, the higher cutoff and finer grids changed none by over 4%. In narrower gaps the spin reaches further, and the errors are larger: for Se⁺ in Si, in PBEsol, 512 sites on a mesh changed the nearest Si's coupling by about 20%, and a weaker one by over a factor of two. Each PAW file was tested on a few small radicals or free ions, against all-electron X2C in PySCF in the same functional, with the coupling's operator by our own code. Each isotope below has VASP's error in a for the worst test with s-like spin, and for the worst with pure p or d spin, whose a comes from polarisation alone, where there was such a test. Those errors are percentages of the all-electron HSE06 value, and a positive one lies on the side away from zero. With p or d spin, much of r²SCAN's and PBEsol's difference from HSE06 in a is this error in the core's treatment, so b and the atoms' spins compare the functionals more fairly. The field gradients weren't tested in that way. Quadrupole couplings of B, Zn, Ga, Ge and In may be somewhat off. Searching 47 defects again, with three times the random moves, found a state that was over 0.1 eV lower at 5 of their 154 stable charges (3%), all in oxides.", "definitions": "Couplings are for H = S·A·I, with the state's whole spin S, and include the sign of the isotope's magnetic moment. The isotropic part a is the contact term. The axial part b is half of the dipolar principal value of largest size, so an axial tensor has a + 2b along its axis and a − b across it. At g = 2, 28.0 MHz splits a line by 1 mT. Vzz is the electric field gradient's principal value of largest size, and η is |Vxx − Vyy|/|Vzz|. In the methods other than HSE06, b and Vzz are from the principal values whose axes lie nearest to HSE06's. An atom's spin is the net spin, in electrons, of all the space that is nearer to it than to any other atom, so a vacancy's is shared among its neighbours. The parts by angular momentum are those within its PAW sphere, which misses much of a diffuse orbital and can take in some of a neighbour's. Places are in Å from the defect's middle. They and the axes are in the Cartesian frame of the primitive cell below. A small v is a vacancy.", "notes": ["Spin lies in the d shell of Mn. Except in high-spin d⁵ and octahedral d³, the missing orbital term can change its couplings by up to a factor of three, or even their sign."], "structure_in_HSE06": {"in_words": "One Mn lies on a 5-fold site of Ga, with 5 O at 1.78 to 2.02 Å.", "atoms_as_element_x_y_z_spin": ["Mn 0.00 0.00 0.00 2.93", "O 1.53 0.89 -0.14 -0.02", "O -1.50 1.06 -0.14 0.04", "O 0.16 -1.83 -0.13 0.04", "O -0.01 0.00 1.86 0.00", "O 0.06 0.03 -2.02 -0.03"]}, "spin_on_all_atoms_by_element": {"HSE06": {"Ga": 0.02, "In": 0.01, "Mn": 2.93, "O": 0.03, "Zn": 0.0}, "DD-PBE0": {"Ga": 0.02, "In": 0.01, "Mn": 2.92, "O": 0.04, "Zn": 0.0}, "r²SCAN": {"Ga": 0.02, "In": 0.01, "Mn": 2.78, "O": 0.18, "Zn": 0.01}, "PBEsol": {"Ga": 0.03, "In": 0.01, "Mn": 2.64, "O": 0.3, "Zn": 0.01}}, "isotopes": {"⁵⁵Mn": {"I": "5/2", "γ/2π_MHz/T": 10.529, "Q_barn": 0.33, "natural_abundance_percent": 100.0, "tests_on_radicals": {"with pure d spin": {"all_electron_a_in_HSE06_MHz": -291, "VASP's_error_percent": {"HSE06": -9, "r²SCAN": 13, "PBEsol": 0}}}}, "⁶⁹Ga": {"I": "3/2", "γ/2π_MHz/T": 10.248, "Q_barn": 0.171, "natural_abundance_percent": 60.108, "tests_on_radicals": {"with s-like spin": {"all_electron_a_in_HSE06_MHz": 1783, "VASP's_error_percent": {"HSE06": -1, "r²SCAN": -3, "PBEsol": 0}}, "with pure p spin": {"all_electron_a_in_HSE06_MHz": -310, "VASP's_error_percent": {"HSE06": 22, "r²SCAN": 31, "PBEsol": 5}}, "VASP's_error_in_b_in_HSE06_percent": -2}}, "¹⁷O": {"I": "5/2", "γ/2π_MHz/T": -5.774, "Q_barn": -0.0256, "natural_abundance_percent": 0.038, "tests_on_radicals": {"with s-like spin": {"all_electron_a_in_HSE06_MHz": -275, "VASP's_error_percent": {"HSE06": 3, "r²SCAN": 15, "PBEsol": 6}}, "with pure p spin": {"all_electron_a_in_HSE06_MHz": -58.8, "VASP's_error_percent": {"HSE06": 5, "r²SCAN": 69, "PBEsol": 19}}, "VASP's_error_in_b_in_HSE06_percent": 2}}, "¹¹⁵In": {"I": "9/2", "γ/2π_MHz/T": 9.386, "Q_barn": 0.77, "natural_abundance_percent": 95.71, "tests_on_radicals": {"with s-like spin": {"all_electron_a_in_HSE06_MHz": 3007, "VASP's_error_percent": {"HSE06": -3, "r²SCAN": 0, "PBEsol": 1}}, "with pure p spin": {"all_electron_a_in_HSE06_MHz": -489, "VASP's_error_percent": {"HSE06": -3, "r²SCAN": 2, "PBEsol": -2}}, "VASP's_error_in_b_in_HSE06_percent": 0}}, "⁶⁷Zn": {"I": "5/2", "γ/2π_MHz/T": 2.669, "Q_barn": 0.122, "natural_abundance_percent": 4.1, "tests_on_radicals": {"with s-like spin": {"all_electron_a_in_HSE06_MHz": 577, "VASP's_error_percent": {"HSE06": -2, "r²SCAN": -1, "PBEsol": 0}}, "VASP's_error_in_b_in_HSE06_percent": 3}}}, "about_the_shells": "No symmetry was imposed on the runs. The approximate point group has those of the crystal's operations that keep the nearby atoms within 0.07 Å (0.2 Å in a flexible network, if its bonds match), and the main spins and their couplings within 15%, in HSE06 or on a mesh if one was run. Spins and tensors are averaged over it, since the supercell and its k-point often have less symmetry than the defect. Where they split like nuclei by more than that, the group found is too low. A shell is the nuclei of one element that lie about as far from the defect's middle and whose principal values match within about 5% of the largest, by symmetry or by chance. Its values are their mean, and its place, neighbours and axis are those of one of them. Only the defect's own atoms, those with the most spin and the most strongly coupled are given, and none that lies nearly as close to the defect's image in the next cell. The values are for one frozen structure, whose spin can be gathered on fewer atoms than ESR finds. A real centre that hops or tunnels between like distortions shows their average, and one on another of the host's sites may differ.", "approximate_point_group": "Cs", "shells": [{"nucleus": "⁵⁵Mn", "count": 1, "role": "the defect's own and the one with the most spin in HSE06", "place_Å": "0.00 0.00 0.00", "neighbours": "5 O at 1.78 to 2.02 Å", "spin_on_each_atom": {"HSE06": 2.933, "DD-PBE0": 2.924, "r²SCAN": 2.78, "PBEsol": 2.642}, "spin_in_its_sphere_in_HSE06": {"s": 0.016, "p": 0.026, "d": 2.878}, "isotropic_a_MHz": {"HSE06": -117, "DD-PBE0": -118, "r²SCAN": -103, "PBEsol": -109}, "core's_part_of_a_in_HSE06_MHz": -246, "axial_b_MHz": {"HSE06": -9.65, "DD-PBE0": -9.66, "r²SCAN": -9.0, "PBEsol": -10.5}, "principal_values_in_HSE06_MHz": [-137, -108, -107], "axis_of_b_in_HSE06": "-0.62 -0.36 0.70", "quadrupole_coupling_eQVzz/h_MHz": {"HSE06": 40.2, "DD-PBE0": 40.2, "r²SCAN": 36.2, "PBEsol": 37.7}, "η_in_HSE06": 0.5}, {"nucleus": "⁶⁹Ga", "count": 2, "place_Å": "-1.60 2.95 0.03", "from_the_nearest_atom_with_the_most_spin_Å": 3.36, "neighbours": "5 O at 1.86 to 2.17 Å", "spin_on_each_atom": {"HSE06": 0.007, "DD-PBE0": 0.007, "r²SCAN": 0.009, "PBEsol": 0.01}, "spin_in_its_sphere_in_HSE06": {"s": 0.004, "p": 0.005, "d": 0.001}, "isotropic_a_MHz": {"HSE06": 21.8, "DD-PBE0": 21.8, "r²SCAN": 27.8, "PBEsol": 33.5}, "axial_b_MHz": {"HSE06": 1.33, "DD-PBE0": 1.34, "r²SCAN": 1.42, "PBEsol": 1.5}, "principal_values_in_HSE06_MHz": [24.5, 20.7, 20.3], "axis_of_b_in_HSE06": "0.00 0.99 0.11", "quadrupole_coupling_eQVzz/h_MHz": {"HSE06": 10.7, "DD-PBE0": 10.7, "r²SCAN": 10.1, "PBEsol": 9.51}, "η_in_HSE06": 0.88}, {"nucleus": "¹⁷O", "count": 1, "place_Å": "1.53 0.89 -0.14", "from_the_nearest_atom_with_the_most_spin_Å": 1.78, "neighbours": "1 Mn at 1.78 Å and 2 Zn at 2.04 Å", "spin_on_each_atom": {"HSE06": -0.018, "DD-PBE0": -0.016, "r²SCAN": 0.038, "PBEsol": 0.073}, "spin_in_its_sphere_in_HSE06": {"p": -0.031}, "isotropic_a_MHz": {"HSE06": -2.23, "DD-PBE0": -2.21, "r²SCAN": -4.69, "PBEsol": -2.31}, "core's_part_of_a_in_HSE06_MHz": -1.26, "axial_b_MHz": {"HSE06": 9.12, "DD-PBE0": 9.05, "r²SCAN": 7.06, "PBEsol": 6.43}, "principal_values_in_HSE06_MHz": [16.0, -12.5, -10.2], "axis_of_b_in_HSE06": "0.86 0.50 -0.12", "quadrupole_coupling_eQVzz/h_MHz": {"HSE06": -7.16, "DD-PBE0": -7.14, "r²SCAN": -6.39, "PBEsol": -5.74}, "η_in_HSE06": 0.54}, {"nucleus": "¹⁷O", "count": 2, "place_Å": "0.16 -1.83 -0.13", "from_the_nearest_atom_with_the_most_spin_Å": 1.85, "neighbours": "1 Mn at 1.85 Å, 1 Ga at 1.90 Å and 1 Zn at 2.07 Å", "spin_on_each_atom": {"HSE06": 0.037, "DD-PBE0": 0.038, "r²SCAN": 0.058, "PBEsol": 0.077}, "spin_in_its_sphere_in_HSE06": {"s": 0.003, "p": 0.014}, "isotropic_a_MHz": {"HSE06": -10.6, "DD-PBE0": -10.6, "r²SCAN": -13.1, "PBEsol": -11.1}, "core's_part_of_a_in_HSE06_MHz": 0.93, "axial_b_MHz": {"HSE06": 4.57, "DD-PBE0": 4.54, "r²SCAN": 4.25, "PBEsol": 4.1}, "principal_values_in_HSE06_MHz": [-15.6, -14.7, -1.47], "axis_of_b_in_HSE06": "0.72 0.69 0.11", "quadrupole_coupling_eQVzz/h_MHz": {"HSE06": 5.81, "DD-PBE0": 5.81, "r²SCAN": 5.62, "PBEsol": 5.3}, "η_in_HSE06": 0.21}, {"nucleus": "⁶⁹Ga", "count": 1, "place_Å": "1.65 0.95 -2.51", "from_the_nearest_atom_with_the_most_spin_Å": 3.15, "neighbours": "4 O at 1.88 to 1.90 Å", "spin_on_each_atom": {"HSE06": 0.005, "DD-PBE0": 0.005, "r²SCAN": 0.005, "PBEsol": 0.007}, "spin_in_its_sphere_in_HSE06": {"s": 0.002, "p": 0.003}, "isotropic_a_MHz": {"HSE06": 13.0, "DD-PBE0": 12.9, "r²SCAN": 16.5, "PBEsol": 20.7}, "axial_b_MHz": {"HSE06": 1.12, "DD-PBE0": 1.12, "r²SCAN": 1.16, "PBEsol": 1.24}, "principal_values_in_HSE06_MHz": [15.2, 12.0, 11.7], "axis_of_b_in_HSE06": "-0.54 -0.31 0.78", "quadrupole_coupling_eQVzz/h_MHz": {"HSE06": -8.99, "DD-PBE0": -9.02, "r²SCAN": -8.6, "PBEsol": -7.97}, "η_in_HSE06": 0.81}, {"nucleus": "¹¹⁵In", "count": 2, "place_Å": "0.04 -1.90 3.08", "from_the_nearest_atom_with_the_most_spin_Å": 3.62, "neighbours": "6 O at 2.13 to 2.26 Å", "spin_on_each_atom": {"HSE06": 0.003, "DD-PBE0": 0.003, "r²SCAN": 0.003, "PBEsol": 0.004}, "spin_in_its_sphere_in_HSE06": {"s": 0.001, "p": 0.002}, "isotropic_a_MHz": {"HSE06": 9.18, "DD-PBE0": 9.03, "r²SCAN": 11.4, "PBEsol": 15.2}, "axial_b_MHz": {"HSE06": 0.92, "DD-PBE0": 0.93, "r²SCAN": 1.02, "PBEsol": 1.21}, "principal_values_in_HSE06_MHz": [11.0, 8.3, 8.22], "axis_of_b_in_HSE06": "0.01 -0.64 0.76", "quadrupole_coupling_eQVzz/h_MHz": {"HSE06": -164, "DD-PBE0": -164, "r²SCAN": -155, "PBEsol": -155}, "η_in_HSE06": 0.94}, {"nucleus": "¹¹⁵In", "count": 1, "place_Å": "1.72 0.99 3.06", "from_the_nearest_atom_with_the_most_spin_Å": 3.65, "neighbours": "6 O at 2.15 to 2.33 Å", "spin_on_each_atom": {"HSE06": 0.003, "DD-PBE0": 0.003, "r²SCAN": 0.003, "PBEsol": 0.004}, "spin_in_its_sphere_in_HSE06": {"s": 0.001, "p": 0.002}, "isotropic_a_MHz": {"HSE06": 7.34, "DD-PBE0": 7.21, "r²SCAN": 9.5, "PBEsol": 11.9}, "axial_b_MHz": {"HSE06": 0.96, "DD-PBE0": 0.97, "r²SCAN": 1.05, "PBEsol": 1.22}, "principal_values_in_HSE06_MHz": [9.27, 6.43, 6.33], "axis_of_b_in_HSE06": "0.57 0.33 0.76", "quadrupole_coupling_eQVzz/h_MHz": {"HSE06": 242, "DD-PBE0": 243, "r²SCAN": 231, "PBEsol": 233}, "η_in_HSE06": 0.51}, {"nucleus": "⁶⁷Zn", "count": 2, "place_Å": "1.68 2.91 0.11", "from_the_nearest_atom_with_the_most_spin_Å": 3.36, "neighbours": "4 O at 1.96 to 2.04 Å", "spin_on_each_atom": {"HSE06": 0.001, "DD-PBE0": 0.001, "r²SCAN": 0.002, "PBEsol": 0.005}, "spin_in_its_sphere_in_HSE06": {"s": 0.002, "p": 0.002, "d": -0.002}, "isotropic_a_MHz": {"HSE06": 2.87, "DD-PBE0": 2.87, "r²SCAN": 3.58, "PBEsol": 4.38}, "axial_b_MHz": {"HSE06": 0.24, "DD-PBE0": 0.24, "r²SCAN": 0.28, "PBEsol": 0.33}, "principal_values_in_HSE06_MHz": [3.34, 2.77, 2.5], "axis_of_b_in_HSE06": "0.56 0.83 0.08", "quadrupole_coupling_eQVzz/h_MHz": {"HSE06": 10.1, "DD-PBE0": 10.1, "r²SCAN": 10.4, "PBEsol": 10.6}, "η_in_HSE06": 0.74}], "agreement_between_methods": {"about": "Each is against HSE06. The overlap is 1 − Σ|s − s′|/Σ(|s| + |s′|) over all atoms, and is 1 where their spins are the same. The counts and the mean are over the shells above that have a principal value of 5 MHz or more in HSE06, and the mean is of the changes' sizes, in the principal value whose axis lies nearest to that of HSE06's largest. DD-PBE0 has nearly HSE06's share of exact exchange in this host, so their agreement is little test.", "DD-PBE0": {"overlap_of_the_atoms'_spins": 1.0, "shells_with_the_same_sign_of_a": "7 of 7", "same_strongest_shell": true, "mean_change_in_the_largest_principal_value_percent": 1}, "r²SCAN": {"overlap_of_the_atoms'_spins": 0.95, "shells_with_the_same_sign_of_a": "7 of 7", "same_strongest_shell": true, "mean_change_in_the_largest_principal_value_percent": 23}, "PBEsol": {"overlap_of_the_atoms'_spins": 0.91, "shells_with_the_same_sign_of_a": "7 of 7", "same_strongest_shell": true, "mean_change_in_the_largest_principal_value_percent": 37}}, "host_crystal": {"space_group": "P2/m", "primitive_cell_Å": ["6.6346 0.0248 0.0275", "-1.6479 2.8543 0.0000", "1.6985 0.9806 8.6074"], "supercell_matrix": [[-2, -3, 1], [0, 3, -1], [-1, -3, -1]], "nearest_image_Å": 13.2}, "run_times": ["a rough start in PBEsol or PBEsol+U, an HSE06 relaxation, and the couplings in HSE06 and then in the three other methods, in VASP (168 atoms): 13,623 s on 32 vCPUs (AMD EPYC)."]}